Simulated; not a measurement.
{"formula": "CaAg2Se2", "space_group": "P-3m1", "property": "band gap", "method": {"name": "HSE06, without phonons or spin–orbit coupling, but for the values that name the coupling", "program": "dft", "known_error": "In our tests on 80 compounds of Cu or Ag, HSE06 missed the measured gap by 0.35 eV on average, and was usually too narrow."}, "notes": ["Coordinates of k are in the reciprocal axes of the conventional cell."], "values": {"band_gap_eV": 1.49, "gap_type": "direct", "valence_top_at": "Γ", "conduction_bottom_at": "Γ", "least_direct_gap_eV": 1.49, "band_gap_with_spin_orbit_eV": 1.4}, "structure": {"cell": {"a": 4.332, "c": 7.12}, "sites": [["Ag", "2d", "1/3", "2/3", 0.3885], ["Ca", "1a", 0, 0, 0], ["Se", "2d", "1/3", "2/3", 0.7746]], "relaxed_in": "r²SCAN", "starting_structure": "a calculated one, made by putting other elements into a structure from the Materials Project or the Crystallography Open Database and relaxing it with the learned potential PET-OMat"}, "ground_state": {"method": "r²SCAN", "program": "dft", "energy_above_hull_meV_per_atom": 14, "band_gap_eV": 1.04, "magnetic_order": "none"}, "notes_on_the_results": {"notes": ["The valence bands are as high at a point near k = (0.07, 0.07, 0), to within 0.01 eV.", "The gap with spin–orbit coupling is HSE06's, less the 0.09 eV that the coupling takes from the gap in r²SCAN on this structure."]}, "run_times": {"this_property": ["HSE06 single point with band energies (5 atoms, 196 k-points, bands at 1 k-point): 27 s on 16 vCPUs (AMD EPYC).", "r²SCAN+SOC single point with band energies (5 atoms, 108 k-points, with a search for the band edges over many further k-points): 9 s on 16 vCPUs (AMD EPYC).", "Together these used 9.6 vCPU-minutes.", "Of these, the runs added for a study of the band edges with spin–orbit coupling (methods run: r²SCAN+SOC) used 2.4 vCPU-minutes.", "A calculation may also rest on runs that weren't added for it."]}}